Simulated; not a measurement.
{"formula": "MgNiCoO4", "space_group": "Imma", "property": "Bader charges", "method": {"name": "r²SCAN+U (U = 2.4 eV on Ni and 2.3 eV on Co), with Bader's analysis of the density", "program": "our DFT code", "known_error": "In our tests on over 100 crystals, our DFT code's and VASP's mean charges of an element differed by 0.01 e in the median, and by about 0.3 e at most, in perchlorates, where our DFT code's match a calculation with all the electrons."}, "notes": ["Sites are numbered by element in the order of the structure's list, and are given only where an element's atoms differ by 0.05 e or more.", "A Bader charge is not an oxidation state: in a salt it's usually smaller, and in an alloy it also counts how the atoms share the space.", "Our own script averages the atoms' charges, and gives any maximum of the density on a bond between two like atoms of a non-metal or metalloid to those atoms.", "Electrons between the atoms, as in an electride, count as an atom's unless the density has a maximum there.", "The remaining notes are on the crystal's structure and ground state.", "r²SCAN+U can choose the wrong magnetic order, or give one to a crystal that really has none."], "caution": "The crystal's structure or ground state is in some doubt; see the notes after the results.", "values": {"mean_charges_e": {"Mg": 1.74, "Ni": 1.45, "Co": 1.54, "O": -1.18}, "charges_of_unlike_sites_e": {"O1": -1.23, "O2": -1.14}, "mean_basin_volumes_Å3": {"Mg": 5.2, "Ni": 7.6, "Co": 7.1, "O": 12.0}}, "structure": {"cell": {"a": 5.706, "b": 5.692, "c": 8.359}, "sites": [["Mg", "4e", 0, 0.25, 0.6187], ["Ni", "4a", 0, 0, 0], ["Co", "4c", 0.25, 0.25, 0.25], ["O", "8h", 0, 0.0264, 0.2476], ["O", "8i", 0.2221, 0.25, 0.022]], "relaxed_in": "r²SCAN+U (U = 2.4 eV on Ni and 2.3 eV on Co)", "starting_structure": "a calculated one from the Alexandria database"}, "ground_state": {"method": "r²SCAN+U", "program": "our DFT code", "energy_above_hull_meV_per_atom": 28, "magnetic_order": "ferromagnetic"}, "notes_on_the_results": {"notes": ["The remaining notes are on the crystal's structure and ground state.", "The crystal comes out as a metal with its U, which suits insulators: a U favours moments, and an order of charges or orbitals that would open a gap can be missed."]}, "run_times": {"this_property": ["Our DFT code, r²SCAN+U single point with Bader charges (14 atoms, 9×9×9 k-mesh, spin-polarised): 59 s on 16 vCPUs (AMD EPYC)."]}}